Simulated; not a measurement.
{"material": "amorphous Sn₄₈Zn₃₄In₁₈ oxide", "family": "amorphous oxide semiconductors", "design": {"base": "Sn", "second": "Zn", "second_percent": 34, "third": "In", "third_percent": 18, "fourth": null, "fourth_percent": 0}, "nominal_atomic_percent": {"In": 7.0, "O": 61.09, "Sn": 18.68, "Zn": 13.23}, "method": "One cell of this glass, which learned potentials quenched from the melt and DFT then relaxed. One cell's values scatter about the glass's. Springs kept the hot anions from pairing. So fast a quench leaves more disorder than a real glass has, and the composition may really crystallise or unmix. VASP then calculated the cells in r²SCAN+rVV10 at one k-point, without spin. A cell counts as relaxed if no force is over 0.15 eV/Å. A learned potential proposes how the ions follow a strain or a field, and directions in which it slides are pinned. That can leave one cell's modulus a fifth too high. The moduli are Voigt's averages, an upper bound. Neighbours are counted within 1.32 times the cation's usual distance to its three nearest anions, and their means are over the cations. The mean bond length averages each kind of bond's median. The formation energy is from the elements' crystals and molecules, whose runs had their own cutoff and k-meshes, with no correction. The electrons' responses are plain r²SCAN's. ε∞ is from our DFT code, by perturbation theory on a 3×3×3 mesh, with the cells as VASP had relaxed them. The ions' part of κ is VASP's, with Born charges from a finite field at one k-point. The spectrum is VASP's, of independent electrons on a 3×3×3 mesh, with the empty bands raised by HSE06's shift. Tauc's line is fitted where α is 30,000 to 200,000 per cm, and no gap is given where it ends well below the cells' lowest transitions. The index is at 633 nm, from our DFT code's ε∞, with that spectrum's dispersion.", "check_against_measurements": {"summary": "Against measurements on dense films and bulk glasses of oxides and oxynitrides, this method's mean error, and its root-mean-square error in a change, were: density 1% low and 5% (45 cases); Young's modulus 18% low and 21% (29 cases); index 1% high and 3% (34 cases); dielectric constant κ 3% low and 37% (76 cases); Tauc gap 13% low and 23% (31 cases, and 1 with no value). Over amorphous materials of all sorts, they were 1% high and 2% for 50 bond lengths, and 1% high and 13% for 53 coordination numbers. No formation energy or thermal conductivity was compared. Those cases had ε∞ from VASP's finite field at one k-point, so the index and κ with our DFT code's ε∞ haven't been compared with measurements.", "properties": {"density": {"bar": "met", "least_change_taken_as_resolved": "12%"}, "Young's modulus": {"bar": "missed, with an error in a change of 21% (23% among films), against a bar of 11% and 64% for predicting no change", "least_change_taken_as_resolved": "26%"}, "refractive index": {"bar": "missed, with an error in a change of 4.1% among films, against a bar of 3.5% and 19% for predicting no change", "least_change_taken_as_resolved": "7%"}, "dielectric constant κ": {"bar": "missed, with an error in a change of 37% (45% among films), against a bar of 15% and 90% for predicting no change", "least_change_taken_as_resolved": "57%"}, "mean bond length": {"bar": "missed, with an error in a change of 2.7% among films, against a bar of 2% and 22% for predicting no change", "least_change_taken_as_resolved": "4%"}, "mean coordination number": {"bar": "missed, with an error in a change of 13% (15% among films), against a bar of 10% and 69% for predicting no change", "least_change_taken_as_resolved": "17%"}}}, "atoms_in_the_cell": {"In": 8, "O": 63, "Sn": 19, "Zn": 13}, "density_g_per_cm3": 6.541, "youngs_modulus_gpa": 118.389, "mean_coordination": 5.525, "mean_bond_length_angstrom": 2.078, "formation_energy_ev_per_atom": -1.733, "static_dielectric_constant": 16.707, "refractive_index": 2.154, "bulk_modulus_gpa": 109.721, "shear_modulus_gpa": 44.839, "electronic_dielectric_constant": 4.379, "hse06_gap_between_levels_at_gamma_ev": 2.105, "failures": [], "structure_from_the_learned_potential": {"cubic_cell_side_angstrom": 10.874, "positions_angstrom": {"In": [[6.803, 1.974, 6.124], [8.071, 7.75, 9.582], [2.532, 8.088, 4.736], [4.573, 0.234, 3.528], [1.117, 0.45, 4.206], [9.872, 8.166, 2.864], [1.944, 2.939, 5.885], [3.554, 7.154, 1.819]], "O": [[1.993, 7.964, 0.445], [4.693, 9.691, 8.512], [4.125, 9.054, 5.969], [4.541, 8.019, 10.745], [8.945, 9.16, 4.48], [9.994, 3.755, 0.232], [3.442, 8.952, 3.062], [0.271, 5.058, 7.593], [4.636, 4.243, 9.451], [5.661, 4.88, 3.548], [0.258, 4.401, 5.05], [1.214, 7.694, 8.847], [2.814, 1.626, 8.096], [6.336, 10.146, 4.245], [0.164, 2.246, 8.852], [9.033, 0.964, 0.218], [1.475, 7.076, 6.292], [10.27, 6.584, 4.123], [0.782, 1.544, 0.99], [5.32, 1.12, 7.36], [9.121, 3.142, 6.753], [7.716, 3.571, 4.444], [9.986, 10.298, 7.361], [0.458, 10.471, 9.837], [9.929, 3.754, 2.887], [1.041, 9.491, 5.242], [1.817, 4.337, 1.666], [0.231, 1.68, 5.877], [6.102, 3.898, 6.773], [4.545, 2.385, 1.989], [7.686, 1.583, 2.414], [6.466, 6.883, 8.561], [2.969, 10.547, 10.676], [7.867, 1.221, 8.025], [7.177, 9.612, 10.209], [6.006, 1.302, 10.189], [0.356, 9.615, 2.102], [2.964, 2.38, 10.824], [10.551, 6.43, 1.572], [5.807, 6.998, 5.548], [7.648, 4.031, 9.482], [9.808, 7.752, 7.057], [9.801, 8.392, 10.573], [6.986, 9.345, 7.308], [8.554, 9.679, 1.895], [1.616, 5.296, 9.842], [3.745, 7.084, 8.294], [3.005, 4.342, 6.937], [6.955, 3.964, 1.223], [1.663, 2.641, 3.835], [2.201, 9.817, 7.959], [5.714, 7.591, 2.395], [7.401, 6.607, 0.437], [3.014, 0.876, 5.349], [8.473, 1.059, 5.3], [9.634, 5.993, 9.678], [10.089, 1.117, 3.334], [2.205, 6.489, 3.381], [5.501, 10.646, 1.593], [8.288, 5.685, 6.279], [5.537, 1.902, 4.444], [4.378, 5.543, 0.824], [2.652, 0.509, 2.642]], "Sn": [[9.655, 2.828, 4.746], [8.178, 10.806, 3.624], [2.096, 5.91, 7.884], [8.458, 4.967, 0.15], [9.802, 1.384, 7.528], [5.392, 8.035, 7.276], [6.616, 5.159, 5.274], [3.63, 0.016, 7.024], [2.445, 2.461, 2.007], [6.264, 3.002, 2.937], [3.04, 8.765, 9.612], [6.489, 10.824, 8.709], [10.119, 10.183, 0.49], [10.282, 6.042, 6.066], [9.854, 2.243, 1.551], [0.373, 6.923, 10.587], [0.576, 8.922, 7.209], [0.606, 5.215, 3.047], [1.652, 1.182, 9.812]], "Zn": [[6.084, 3.234, 10.244], [3.104, 4.387, 10.798], [2.24, 9.777, 1.578], [5.955, 8.877, 0.914], [4.324, 3.164, 7.898], [4.424, 0.93, 0.41], [7.192, 0.454, 0.758], [10.801, 4.135, 9.293], [8.618, 9.206, 6.344], [6.083, 5.789, 1.785], [5.097, 6.199, 9.859], [7.927, 4.42, 7.722], [5.83, 8.337, 4.111]]}}, "structure_relaxed_by_dft": {"cubic_cell_side_angstrom": 10.85, "positions_angstrom": {"In": [[6.783, 1.972, 6.117], [8.081, 7.734, 9.513], [2.516, 8.067, 4.728], [4.55, 0.221, 3.529], [1.102, 0.432, 4.183], [9.827, 8.139, 2.842], [1.939, 2.918, 5.888], [3.566, 7.137, 1.821]], "O": [[1.998, 7.932, 0.458], [4.687, 9.672, 8.497], [4.121, 9.03, 5.946], [4.546, 8.008, 10.732], [8.932, 9.135, 4.465], [9.976, 3.745, 0.228], [3.449, 8.938, 3.071], [0.291, 5.025, 7.568], [4.634, 4.242, 9.418], [5.609, 4.871, 3.555], [0.26, 4.391, 5.034], [1.22, 7.681, 8.831], [2.786, 1.634, 8.044], [6.323, 10.137, 4.263], [0.161, 2.235, 8.832], [9.004, 0.963, 0.199], [1.467, 7.056, 6.28], [10.239, 6.578, 4.115], [0.766, 1.538, 0.983], [5.301, 1.119, 7.346], [9.091, 3.143, 6.74], [7.696, 3.58, 4.422], [9.956, 10.272, 7.342], [0.445, 10.446, 9.793], [9.897, 3.755, 2.875], [1.031, 9.467, 5.242], [1.802, 4.328, 1.662], [0.229, 1.67, 5.865], [6.08, 3.892, 6.765], [4.526, 2.393, 1.975], [7.67, 1.59, 2.41], [6.461, 6.856, 8.539], [2.956, 10.525, 10.641], [7.847, 1.215, 8.015], [7.186, 9.588, 10.179], [5.985, 1.304, 10.169], [0.347, 9.583, 2.099], [2.948, 2.375, 10.788], [10.486, 6.395, 1.555], [5.771, 6.971, 5.547], [7.633, 4.054, 9.486], [9.775, 7.724, 7.078], [9.79, 8.375, 10.535], [6.974, 9.313, 7.303], [8.515, 9.655, 1.883], [1.624, 5.282, 9.82], [3.746, 7.068, 8.275], [3.023, 4.343, 6.886], [6.963, 3.969, 1.238], [1.654, 2.63, 3.829], [2.2, 9.801, 7.94], [5.715, 7.57, 2.411], [7.395, 6.628, 0.432], [3.014, 0.846, 5.311], [8.453, 1.066, 5.289], [9.621, 5.982, 9.637], [10.062, 1.107, 3.321], [2.19, 6.482, 3.363], [5.49, 10.608, 1.6], [8.264, 5.688, 6.256], [5.512, 1.901, 4.438], [4.386, 5.523, 0.834], [2.64, 0.501, 2.619]], "Sn": [[9.634, 2.829, 4.734], [8.154, 10.783, 3.621], [2.109, 5.885, 7.865], [8.463, 4.986, 0.172], [9.775, 1.382, 7.507], [5.378, 8.01, 7.267], [6.592, 5.149, 5.265], [3.622, 0.014, 6.997], [2.429, 2.453, 1.997], [6.235, 3.003, 2.932], [3.045, 8.741, 9.593], [6.473, 10.798, 8.696], [10.092, 10.163, 0.48], [10.261, 6.026, 6.059], [9.812, 2.239, 1.543], [0.379, 6.904, 10.562], [0.57, 8.902, 7.207], [0.598, 5.202, 3.041], [1.646, 1.177, 9.778]], "Zn": [[6.072, 3.241, 10.239], [3.113, 4.376, 10.772], [2.234, 9.74, 1.575], [5.998, 8.839, 0.92], [4.34, 3.167, 7.862], [4.41, 0.922, 0.415], [7.172, 0.455, 0.76], [10.77, 4.119, 9.268], [8.594, 9.174, 6.324], [6.096, 5.778, 1.799], [5.112, 6.183, 9.853], [7.906, 4.431, 7.722], [5.788, 8.331, 4.125]]}}, "run_times": ["r²SCAN response to a field in our DFT code, 4 runs (100 to 103 atoms): 29 to 36 s each on one H100."]}